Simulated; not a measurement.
{"formula": "PbIBr", "space_group": "Pnma", "property": "point defect", "of": {"defect": "Te on I's site"}, "method": {"name": "HSE06 supercell at one k-point, with the atoms held where r²SCAN+rVV10 left them after a search in PBEsol, and corrected for its size", "program": "VASP 6.6.1, with our DFT code for the band gap and the permittivities, and pydefect 0.10.1 for the correction", "known_error": "Only two deep acceptors' levels were checked, which were 0.06 and 0.13 eV deeper than measured."}, "notes": ["Charges from +3 to −1 were calculated, in a supercell of 48 atoms whose images lie 12.4 Å apart. There, at one mean-value k-point, away from Γ, VASP relaxed 16 defect structures with PBEsol, and then, with r²SCAN+rVV10, the best at each charge that the defect held. A relaxation stops, often at its first step in the second functional, once it is predicted to gain under 4 meV more in the first or 8 meV in the second, and that gain is counted. One that runs out of steps may have up to 50 meV left. The size correction (after Kumagai and Oba) uses a static permittivity of 22 to 60 by axis.", "In such a compound of Pb, HSE06's gap may be too wide as well as too narrow, and the levels' depths err with it.", "The remaining notes are on the crystal's structure and ground state.", "Without spin–orbit coupling, the gap in r²SCAN+rVV10 of a halide of Tl or Pb is typically about 10% too narrow.", "With spin–orbit coupling a gap in r²SCAN+rVV10 is usually too narrow, so it needn't be nearer the real one than the gap without."], "caution": "Some of these results are doubtful; see the notes after them.", "values": {"host_band_gap_eV": 3.26, "stable_charges": [3, 1, -1], "further_charges_may_be_stable": true, "transition_levels": [{"charges": "+3/+1", "above_valence_band_eV": 1.08, "below_conduction_band_eV": 2.18}, {"charges": "+1/-1", "above_valence_band_eV": 1.13, "below_conduction_band_eV": 2.12}]}, "structure": {"cell": {"a": 8.664, "b": 4.443, "c": 10.485}, "sites": [["Pb", "4c", 0.1639, 0.25, 0.1546], ["I", "4c", 0.0004, 0.25, 0.6708], ["Br", "4c", 0.3428, 0.25, 0.4464]], "relaxed_in": "r²SCAN+rVV10", "starting_structure": "a calculated one from the Materials Project"}, "ground_state": {"method": "r²SCAN+rVV10", "program": "our DFT code", "energy_above_hull_meV_per_atom": 0, "magnetic_order": "none"}, "notes_on_the_results": {"notes": ["VASP then ran HSE06 on five of the defect's structures and on the perfect cell, with the atoms held. Those are the states that were stable in r²SCAN or might become so, and the hybrid hasn't tested any other charge. The valence-band top is the perfect cell's highest level, moved by r²SCAN's step from its k-point to the true top, and the gap of 3.3 eV is HSE06's by our DFT code. These values leave out spin–orbit coupling, which narrows the ground state's gap by 0.75 eV.", "As the Fermi level rises through the gap, the defect's charge goes from +3 to +1, then −1. (+3/+1) lies 1.08 eV above the valence-band top and 2.18 eV below the conduction-band bottom. It takes more than one electron at once (negative U), and there the charge +2 lies 0.37 eV higher. (+1/−1) lies 1.13 eV above the valence-band top and 2.12 eV below the conduction-band bottom. It takes more than one electron at once, but there the charge 0 lies 0.01 eV higher, so near that a negative U isn't shown.", "Counting from the valence-band top, the study from r²SCAN+rVV10's energies, in the same gap, has (+3/0) at 0.94 eV; (0/−1) at 1.11 eV.", "At a charge of −1, it has 4 Pb at 3.03 to 3.39 Å and 5 Br at 3.72 to 3.98 Å, where I had 4 Pb at 3.21 to 3.66 Å and 5 Br at 3.79 to 3.91 Å. At a charge of +1, it has 2 Br at 2.59 to 3.79 Å and 4 Pb at 3.22 to 3.72 Å, where I had 4 Pb at 3.21 to 3.66 Å and 5 Br at 3.79 to 3.91 Å (of which 3 Br are now 4.01 to 4.15 Å away), and lies 0.5 Å off the site, and one Br atom has moved 0.9 Å towards the defect's site. At a charge of +3, it has 3 Br at 2.66 to 2.97 Å, 1 I at 2.83 Å and 2 Pb at 3.29 to 3.52 Å, where I had 4 Pb at 3.21 to 3.66 Å and 5 Br at 3.79 to 3.91 Å (of which 2 Pb are now 4.85 to 5.35 Å away and 2 Br are now 4.77 to 5.20 Å away), and lies 2.1 Å off the site, and one Br atom has moved 3.0 Å towards the defect's site.", "No charge more positive than +3 was calculated, though it may reach one, so a level may be missing. At a charge of +3 it has moved so far that it is really an interstitial beside a vacancy. Only the nearest neighbours are listed, so longer bonds may be left out."]}, "run_times": {"this_property": ["Our DFT code, r²SCAN single point, 2 runs (12 atoms): 7 s (45 k-points) and 16 s (108 k-points) on 4 vCPUs (AMD EPYC).", "Our DFT code, r²SCAN single point with band energies, 3 runs (12 atoms): from 15 s (45 k-points, bands at 64 k-points) to 43 s (72 k-points, bands at 4 k-points) on 4 vCPUs, summing to 81 s.", "Our DFT code, r²SCAN single point with band energies (12 atoms, 45 k-points, bands at 27 k-points): 3 s on one H100 GPU.", "Our DFT code, HSE06 single point with band energies (12 atoms, 45 k-points, bands at 7 k-points): 3.0 min on 16 vCPUs (Intel Xeon).", "Our DFT code, r²SCAN DFPT Γ-point phonons, permittivity and Born charges with their ground state (12 atoms, 45 k-points, 84-point k-mesh for the density and further k-points of its own for the field's response): 6 s on one H100 GPU.", "Our DFT code, r²SCAN DFPT Γ-point phonons with their ground state (12 atoms, 96 k-points): 46 s on 16 vCPUs (AMD EPYC).", "pydefect, finite-size charge corrections, 21 runs: 2 to 3 s each on 4 vCPUs, summing to 43 s.", "Its runs, timed or not, include those on the perfect crystal, and the semilocal search for the defect's structures."]}}